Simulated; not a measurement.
{"formula": "LiNH2", "space_group": "I-4", "property": "refractive index and optical absorption", "method": {"name": "r²SCAN by independent particles, moved to HSE06's gap, without excitons, local fields, phonons or spin–orbit coupling", "program": "dft", "known_error": "In our tests on 54 crystals with direct gaps over 1.2 eV, it missed the refractive index measured below the gap by 3% on average, while Abbe numbers were about a quarter too high, and absorption near the edge was often only half the measured."}, "notes": ["The remaining notes are on the crystal's structure and ground state.", "The gap in r²SCAN is typically 20 to 30% too narrow, by our tests."], "caution": "The crystal's structure or ground state is in some doubt; see the notes after the results.", "structure": {"cell": {"a": 4.942, "c": 10.257}, "sites": [["Li", "2a", 0, 0, 0], ["Li", "2c", 0, 0.5, 0.25], ["Li", "4e", 0, 0, 0.2435], ["N", "8g", 0.2309, 0.255, 0.1341], ["H", "8g", 0.0836, 0.3325, 0.6248], ["H", "8g", 0.1099, 0.7292, 0.4412]], "relaxed_in": "r²SCAN", "starting_structure": "a measured one, of the deuterated compound, from the Crystallography Open Database"}, "values": {"refractive_index_at_long_wavelengths": 1.59, "electronic_permittivity": 2.53, "refractive_index_at_589_nm": 1.61, "birefringence_at_long_wavelengths": 0.005, "birefringence_at_589_nm": 0.007, "abbe_number": 45, "onset_of_direct_absorption_at_1_per_μm_eV": 5.09, "onset_above_band_gap_eV": 0.22, "onset_of_direct_absorption_at_10_per_μm_eV": 6.22, "direct_absorption_at_589_nm_per_μm": 0, "efficiency_of_an_ideal_solar_cell_0.5_μm_thick_by_direct_absorption_percent": 0.0}, "ground_state": {"method": "r²SCAN", "program": "dft", "energy_above_hull_meV_per_atom": 0, "magnetic_order": "none"}, "notes_on_the_results": {"notes": ["Every transition is moved up by 1.00 eV, which makes the least direct gap 5.07 eV, as in HSE06. The band gap in HSE06 is 4.88 eV, and without phonons nothing is absorbed between the two.", "The transition across r²SCAN's least direct gap, at Γ, is allowed: its Kane energy 2|p|²/m is 1.28 eV, as a mean over polarisations (1.9 across c and 0.00 along c). That is summed over the 2 transitions within about 0.03 eV of the lowest. Another strong transition lies only 0.03 eV higher, and isn't counted.", "The polarisations' onsets lie close together: their spread, from where one reaches 1 per μm to where all do, is 0.01 eV.", "Up to 12 eV, the mean ε₂, smoothed, has peaks of 1.6 at 8.7 eV, 2.0 at 9.7 eV and 2.3 at 11.1 eV.", "The onsets share the error of HSE06's gap. In our tests on crystals other than halides to which it gave 4 to 6 eV, HSE06 missed 14 measured band gaps by 0.4 eV on average, nearly always too narrow, and 28 edges of absorption by as much, either way.", "The remaining notes are on the crystal's structure and ground state.", "Only estimates put some other structures of this formula higher, so one may still be lower. They rest partly on a stored DFT result in the DFT code's r²SCAN+rVV10, shifted by a fit to the scale of the DFT code's r²SCAN, and partly on structures that a learned potential relaxed, and DFT didn't."]}, "run_times": {"this_property": ["HSE06 single point (16 atoms, 4×4×4 k-mesh): 9 s on 16 vCPUs (AMD EPYC).", "r²SCAN single point with independent-particle optics, 2 runs (16 atoms, 128 k-points): 8 s (1 k-point for the optics, 24 empty bands) and 59 s (35 empty bands) on 4 vCPUs (AMD EPYC).", "Together these used 6.9 vCPU-minutes."]}}